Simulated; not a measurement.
{"step": "AlH2(N(CH3)2)* → AlH2* + N(CH3)2*", "face": "RhAl(110)", "about": "Part of a network of reactions for the thermal atomic layer deposition of RhAl on itself. The slab was cut from the crystal at rev-vdW-DF2's lattice (a = 2.990 Å), and is 6.4 Å thick, with its lowest 50% of atoms held and Al and Rh outermost. In rev-vdW-DF2 it had the lowest surface energy of 8 endings of 5 low-index faces that aren't polar, each in its smallest cell, at chemical potentials midway between those of the film's equilibria with its two neighbouring solids. In rev-vdW-DF2's tests of this slab with Cl, CO and an adatom, a finer k-mesh than the energies' moved an energy of adsorption by up to 0.04 eV (2.3%), a wider cell (where the site was the same) by 0.009 eV (0.5%), and more held layers by 0.06 eV (3.7%), where the percentages are of those energies' mean size.", "method": "Plane-wave PAW DFT in our DFT code. rev-vdW-DF2 made the structures and vibrations, from starts that learned potentials proposed, and r²SCAN+rVV10, optB88-vdW and RPBE are single points on those structures. optB88-vdW is close kin to rev-vdW-DF2, so their agreement shows little, and RPBE has no dispersion, so it binds large fragments too weakly. A star marks what is adsorbed. Each fragment is alone in its cell on a clean face, where a film that grows is crowded and rough. Energies are electronic, with no zero-point energy unless they say so. The slab is Al32Rh32, with its lowest 32 atoms held, in a cell of 1.01 nm² by 22.5 Å, with a dipole correction. Its k-mesh is 2×2 shifted for structures and 3×3 for energies, which are extrapolated from a Gaussian smearing of 0.2 eV. Each energy had a search for lower electronic states. rev-vdW-DF2's also tested for a magnet, and the other methods have spin only where it found one. Wavenumbers are with the slab held still, so by the reduced mass the stretch of a bond to one of its atoms is too low, by up to about half where that atom is much the lighter. Reactants and products are each at their lowest found, and apart, from runs that aren't among those timed here. Free molecules and solids were relaxed in rev-vdW-DF2 too, in cells and meshes of their own, and each method has one cutoff for them and the slab. Atoms count as bonded within 1.22 times the sum of their covalent radii plus 0.1 Å, and hollows of different stacking aren't told apart.", "search": "The learned potential PET-MAD began 18 scans and 40 guesses with the bonds half made, and refined the lowest, which it also tried at 24 other places. Another learned potential climbed from 32 copies of the lowest tops. DFT tried 1 of the lowest paths, and a lower one may exist. Moves between sites and conformers are taken to be faster than the step. One calculator jumped between all these structures, which is the likely cause of any warning on its trajectory's energy.", "known_errors": ["Against 15 barriers of small molecules on Ru, Rh, Ir and NiAl, derived from measurements (three are those of functionals that match molecular beams, one of them RPBE), the mean absolute error was 0.41 eV (46% of the mean size) in rev-vdW-DF2, 0.50 (55%) in r²SCAN+rVV10, 0.35 (39%) in optB88-vdW and 0.16 (18%) in RPBE. On average rev-vdW-DF2 put the 7 from the gas 0.56 eV (77%) too low, the 5 splittings on the surface 0.29 eV (31%) too low and the 3 recombinations 0.28 eV (22%) too high. In rev-vdW-DF2, 29 differences between them of over 0.2 eV (0.87 on average) were 58% off, and 86% had the right sign. So rev-vdW-DF2 missed our pass mark (0.2 eV and 25%, with differences under 50% off and 85% right in sign). RPBE met it. Trends between faces are barely tested. No measured case had a halogen, a precursor or a large ligand, or was on Mo or a silicide.", "In all 26 whole reactions that were checked against tabulated enthalpies (of metal halides, carbonyls and RuO₄), all four methods put the way from the gaseous precursor to the film too far uphill, by a mean 1.6 to 1.9 eV a molecule (47% to 57% of the mean size). Their spread doesn't show this error, and how it's shared among the steps is unknown.", "A random 162 steps were searched again on PET-MAD alone, about three times as hard and from another seed. In rev-vdW-DF2 its top was over 0.1 eV lower (about 14% of a typical barrier) in 24, and that much higher in 11. Only 10 of the lower ones were converged saddles that lead to the products, and those were at most 0.5 eV lower.", "As a test of the program alone, VASP made r²SCAN+rVV10 single points on the same structures for 1099 steps of smaller fragments without spin. Its barriers differed from our DFT code's by a mean 0.004 eV (0.6% of their mean size), and by at most 0.03."], "outcome": "The top is a saddle that was converged on DFT's forces, with a negative curvature along its mode. DFT relaxations from its two sides gave the structures before and after it. Those could stop at 0.05 eV/Å, so either may be a shelf and no true minimum.", "top_above_the_reactants_eV": {"rev-vdW-DF2": 0.86, "r²SCAN+rVV10": 0.93, "optB88-vdW": 0.81, "RPBE": 1.37, "range": "0.56 eV, 56% of their mean size (0.12 eV without RPBE)"}, "top_above_the_free_molecule_eV": {"rev-vdW-DF2": -2.33, "r²SCAN+rVV10": -2.76, "optB88-vdW": -2.21, "RPBE": -1.16, "range": "1.60 eV, 76% of their mean size (0.55 eV without RPBE)", "signs": "agree"}, "reaction_energy_eV": {"rev-vdW-DF2": 0.69, "r²SCAN+rVV10": 0.76, "optB88-vdW": 0.65, "RPBE": 1.15, "range": "0.50 eV, 62% of their mean size (0.11 eV without RPBE)", "signs": "agree"}, "rates": {"about": "By transition-state theory, at kT/h over the highest in free energy of the top and the two sides, with no tunnelling, diffusion or count of equivalent paths. Where two fragments meet, a constant is per site, and is to be multiplied by both coverages. The adsorbate's atoms vibrate harmonically on a rigid slab, with imaginary modes and those under 50 cm⁻¹ raised to that, which understates the entropy of what is loosely bound.", "°C": [200, 300, 400], "forward": {"rev-vdW-DF2_zero_point_change_to_the_top_eV": -0.01, "rev-vdW-DF2_prefactor_over_the_top_at_300_°C_per_s": "1.0e+11", "log10_rate_constant_per_s": {"rev-vdW-DF2": [2.0, 3.5, 4.6], "r²SCAN+rVV10": [1.2, 2.9, 4.1], "optB88-vdW": [2.5, 4.0, 5.0], "RPBE": [-3.5, -1.0, 0.8], "range": [6.0, 5.0, 4.2], "range_without_RPBE": [1.3, 1.1, 0.9]}}, "backward": {"rev-vdW-DF2_zero_point_change_to_the_top_eV": 0.01, "rev-vdW-DF2_prefactor_over_the_top_at_300_°C_per_s": "2.2e+12", "log10_rate_constant_per_s": {"rev-vdW-DF2": [10.4, 10.8, 11.0], "r²SCAN+rVV10": [10.4, 10.7, 11.0], "optB88-vdW": [10.5, 10.9, 11.1], "RPBE": [9.9, 10.3, 10.6], "range": [0.6, 0.6, 0.5], "range_without_RPBE": [0.1, 0.2, 0.1]}}, "from_the_gas": {"about": "Of an ideal gas that is trapped at every collision, and then either leaves or takes this step, on 15 sites a nm².", "collisions_per_site_and_s_at_10_Pa": [9400.0, 8600.0, 7900.0], "log10_chance_per_collision": {"rev-vdW-DF2": [0.0, 0.0, 0.0], "r²SCAN+rVV10": [0.0, 0.0, 0.0], "optB88-vdW": [0.0, 0.0, 0.0], "RPBE": [0.0, 0.0, 0.0], "range": [0.0, 0.0, 0.0], "range_without_RPBE": [0.0, 0.0, 0.0]}}}, "in_rev-vdW-DF2": {"apart": {"AlH2(N(CH3)2)*": "Al to 2 Al and 2 Rh; H to 1 Rh (×2)", "AlH2*": "Al to 2 Al and 2 Rh; H to 1 Rh", "N(CH3)2*": "N to 1 Al and 1 Rh"}, "along_the_path": {"before": {"eV_against_the_top_on_the_structures_mesh": -0.77, "parting_Al1–N6_Å": 1.96, "bonded": "Al to 2 Al and 2 Rh; N to 1 Al; H to 1 Rh"}, "top": {"eV_against_the_top_on_the_structures_mesh": 0.0, "parting_Al1–N6_Å": 2.72, "bonded": "Al to 2 Al and 2 Rh; N to 1 Al; H to 1 Rh"}, "after": {"eV_against_the_top_on_the_structures_mesh": -0.06, "parting_Al1–N6_Å": 3.3, "bonded": "Al to 2 Al and 2 Rh; N to 1 Al and 1 Rh; H to 1 Rh"}}, "at_the_top": {"bonds_to_the_slab_Å": {"Al1–Rh(s)": [2.42, 2.52], "Al1–Al(s)": [2.68, 3.07], "N6–Al(s)": [1.98], "H12–Rh(s)": [1.66]}, "own_bonds_Å": {"C2–N6": 1.48, "N6–C7": 1.48, "Al1–H11": 1.59, "Al1–H12": 1.97}, "bader_charge_e": 0.21, "bader_charges_e": {"Al1": 1.89, "C2": 0.31, "N6": -1.28, "C7": 0.29}, "work_function_eV": {"clean": 5.05, "with_it": 4.49}, "d_band_centre_of_the_bonded_atoms_when_clean_eV": -1.61, "largest_move_of_a_slab_atom_Å": 0.14, "wavenumbers_cm-1": "129i 104 133 155 186 230 247 258 277 320 331 360 457 480 509 687 889 1004 1060 1094 1110 1183 1371 1381 1398 1416 1429 1447 1708 1866 2771 2887 2893 2948 2954 2979", "structure_Å": "Al1 0.00 0.00 1.88; C2 1.01 -2.89 2.73; H3 0.04 -3.17 2.29; H4 0.80 -2.36 3.68; H5 1.56 -3.82 2.97; N6 1.81 -2.04 1.83; C7 3.01 -1.62 2.58; H8 3.66 -0.98 1.96; H9 2.72 -1.04 3.48; H10 3.60 -2.49 2.91; H11 0.03 0.01 3.47; H12 -1.40 -1.36 1.58; Al(s) -2.00 1.33 -0.03; Al(s) 1.53 -1.23 0.04; Rh(s) 0.61 1.24 -0.11; Rh(s) -1.14 -1.17 -0.05"}}, "notes": ["No barrier was sought between the gas and its adsorbed state."], "run_times": ["a search for a fragment's poses with the learned potential PET-MAD (76 atoms): 315 s on 16 vCPUs (AMD EPYC).", "a search for a step's saddles with the learned potential PET-MAD (76 atoms): 318 s on 16 vCPUs (AMD EPYC).", "rev-vdW-DF2 search for a saddle and its ends in our DFT code, with the learned potential PET-MAD choosing the steps (76 atoms): 692 s on 16 vCPUs (Intel Xeon).", "rev-vdW-DF2 relaxation of a slab in our DFT code (64 atoms): 21 s on 16 vCPUs (AMD EPYC).", "rev-vdW-DF2 single point on a slab in our DFT code, with a search for lower electronic states, 3 runs (64 to 76 atoms): 12 to 208 s each on 16 vCPUs (AMD EPYC).", "r²SCAN+rVV10 single point on a slab in our DFT code, with a search for lower electronic states, 2 runs (64 to 76 atoms): 55 to 144 s each on 16 vCPUs (AMD EPYC).", "optB88-vdW single point on a slab in our DFT code, with a search for lower electronic states, 2 runs (64 to 76 atoms): 19 to 38 s each on 16 vCPUs (AMD EPYC).", "RPBE single point on a slab in our DFT code, with a search for lower electronic states, 2 runs (64 to 76 atoms): 16 to 23 s each on 16 vCPUs (AMD EPYC).", "searches for saddles and their ends with a learned potential, and not DFT (76 atoms): 6 s on one shared H100.", "rev-vdW-DF2 force constants of an adsorbate by finite differences in our DFT code, 2 runs (76 atoms): 290 to 853 s each on 16 vCPUs (AMD EPYC, Intel Xeon)."]}